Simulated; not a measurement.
{"formula": "SrPdCr2O8", "space_group": "P-3", "property": "electronic permittivity and Born charges", "method": {"name": "HSE06 perturbation theory, with the ions held, on the structure from r²SCAN, in its magnetic order", "program": "dft", "known_error": "In our tests of HSE06 on 15 magnetic insulators, beside four in which it gave no value or didn't finish, the electronic permittivity was typically 6% from the measured one, and no crystal's mean error was much over 10%, except in two compounds of Eu, whose values were 20 and 51% too high, but no tested crystal had a moment on a 4d or 5d metal."}, "notes": ["The indices and the reflectance, at normal incidence, hold well below the gap and above the vibrations, and the polarisability is by Clausius and Mossotti's relation. A single permittivity is a mean over directions, and the single index and the reflectance follow from the mean electronic permittivity. The principal indices are listed lowest first, and the birefringence is their spread.", "Tensors have x along a and y in the plane of a and b, and a Born tensor is that of the atom at its site's listed position, with a row for each direction of the field. An element's sites are numbered in the structure's order.", "The structure's stability wasn't tested in HSE06.", "The remaining notes are on the crystal's structure and ground state.", "r²SCAN can choose the wrong magnetic order, or give one to a crystal that really has none."], "caution": "Some of these results are doubtful; see the notes after them.", "structure": {"cell": {"a": 5.335, "c": 7.07}, "sites": [["Sr", "1a", 0, 0, 0], ["Pd", "1b", 0, 0, 0.5], ["Cr", "2d", "1/3", "2/3", 0.2311], ["O", "2d", "1/3", "2/3", 1.0019], ["O", "6g", 0.0964, 0.3356, 0.3013]], "relaxed_in": "r²SCAN", "starting_structure": "a calculated one from the Alexandria database"}, "values": {"electronic_permittivity": 4.44, "refractive_index": 2.11, "principal_refractive_indices": [1.981, 2.168, 2.168], "birefringence": 0.187, "reflectance_below_the_gap": 0.127, "electronic_polarisability_Å3_per_formula_unit": 22.2, "electronic_permittivity_tensor": [[4.7, 0, 0], [0, 4.7, 0], [0, 0, 3.92]], "born_charges_e": [{"site": "Sr", "mean": 2.75, "tensor": [[2.78, 0.16, 0], [-0.16, 2.78, 0], [0, 0, 2.69]]}, {"site": "Pd", "mean": 2.55, "tensor": [[2.65, 0.29, 0], [-0.29, 2.65, 0], [0, 0, 2.35]]}, {"site": "Cr", "mean": 3.89, "tensor": [[4.31, -0.73, 0], [0.73, 4.31, 0], [0, 0, 3.04]]}, {"site": "O1", "mean": -1.39, "tensor": [[-0.69, 0.07, 0], [-0.07, -0.69, 0], [0, 0, -2.79]]}, {"site": "O2", "mean": -1.72, "tensor": [[-0.56, -0.23, 0.06], [-0.52, -3.67, 0.85], [0.04, 0.57, -0.92]]}]}, "ground_state": {"method": "r²SCAN", "program": "dft", "energy_above_hull_meV_per_atom": 65, "magnetic_order": "ferromagnetic", "kind_of_order_is_decided_in_this_method": false}, "notes_on_the_results": {"notes": ["Where the gap without exact exchange is narrow or closed, as it is here, HSE06's electronic permittivity can be far off.", "The remaining notes are on the crystal's structure and ground state.", "The magnetic order is undecided, since the lowest states are too close to rank with confidence.", "The gap depends on the order: in r²SCAN and on the same k-points, another state, with opposed spins and no net moment, has a gap that is 0.05 eV wider.", "Without a U, the gap in r²SCAN of a compound with moments on an open d shell can be several times too narrow."]}, "run_times": {"this_property": ["HSE06 single point (12 atoms, 24 k-points, spin-polarised): 8 s on 16 vCPUs (AMD EPYC).", "HSE06 DFPT permittivity and Born charges with their ground state (12 atoms, 24 k-points, further k-points of its own for the field's response, spin-polarised): 5.0 min on 16 vCPUs (Intel Xeon).", "Together these used 83 vCPU-minutes."]}}